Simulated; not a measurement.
{"subject": "InP with Sb on 1.56% of the P sites (3.1×10²⁰ cm⁻³)", "series": ["Dopants on 1.56% of the P sites of InP (3.1×10²⁰ cm⁻³)", "Sb on P in InP"], "host": {"name": "InP", "space_group": "F-43m", "conventional_vectors_ang": {"a": [5.886, 0.0, 0.0], "b": [0.0, 5.886, 0.0], "c": [0.0, 0.0, 5.886]}, "about": "Its lattice was relaxed beforehand in our DFT code, with r²SCAN+rVV10.", "conduction_edge_at": "Γ", "valence_edge_at": "Γ"}, "cell": {"about": "One neutral dopant in a periodic cell with the undoped lattice, so the dopants form an ordered array, all of them substitutional, with no pairs, clusters or compensating defects. It doesn't show whether so much can be dissolved, or how much of it would be active in a real sample. In particular, one neutral dopant can't form a negative DX centre by taking another's electron.", "formula": "In64P63Sb", "nearest_dopants_apart_ang": 16.6, "vectors_ang": [[0.0, 11.771, 11.771], [11.771, 0.0, 11.771], [11.771, 11.771, 0.0]]}, "structure": {"method": "r²SCAN in VASP 6.6.1 (our patched build), on a k-mesh of 3×3×3, through Γ, with our own optimiser. PBEsol first relaxed 6 starts with no symmetry in a cell of 64 atoms: the dopant on its site, with its neighbours moved out or in, with a bond broken in either of two ways, and shaken. r²SCAN then relaxed the lowest few there, each with the symmetry that it nearly had, and the best once more with no symmetry and a bond stretched. The lowest, and up to three others that might be lower at this concentration, were then relaxed in this cell. A form with less symmetry is taken only if it's lower by about 0.03 eV. In r²SCAN, a dopant whose valence differs from the replaced atom's began with a moment, and unless one is given lost it, or was lower without it. A hybrid's own relaxation, which wasn't run, might trap a carrier that this leaves free.", "site": "P site, beside 4 In", "point_group": "-43m", "keeps_the_site's_symmetry": true, "dopant's_move_ang": 0.0, "bonds_ang": ["In 2.737", "In 2.737", "In 2.737", "In 2.737"], "the_replaced_atom's_bonds_ang": ["In 2.549", "In 2.549", "In 2.549", "In 2.549"], "atoms_near_the_dopant_ang": ["Sb 0.000 0.000 0.000", "In -1.580 1.580 1.580", "In 1.580 -1.580 1.580", "In -1.580 -1.580 -1.580", "In 1.580 1.580 -1.580"]}, "lattice_strain": {"method": "r²SCAN in VASP 6.6.1 (our patched build): the doped cell's stress, less the undoped cell's and corrected for the plane waves' cutoff and the forces left on its atoms, over the host's stiffness. This is the strain that would free the cell, to first order, averaged over the dopant's orientations. It includes the free carriers' own effect. The bands below are at the undoped lattice, and the gap's further change is the undoped host's under this strain, in r²SCAN.", "known_error": "Against measured lattices, for 17 dopants in Si, Ge, diamond, GaAs, GaSb and two oxides, the median error in the strain over the dopants' density was 0.25 Å³, or 9%, with every sign right, which passed our check. In those oxides, Nb's in SrTiO₃ was 1% too large, and Sn's in In₂O₃ 37% too small. It has no layered host.", "mean_linear_strain_percent": 0.166, "linear_strain_over_the_dopants'_density_ang3": 5.4, "gap's_further_change_eV": -0.029}, "bands": {"method": "Each method is a self-consistent run in VASP 6.6.1 (our patched build) on the structure above, with a Gaussian smearing of 0.08 eV and no spin–orbit coupling. Our own script unfolds its orbitals by projecting them on the host's Bloch states. A doped cell's band edge is where most of the weight of the host's edge state has gone, so the dopant's own states may lie in the gap beyond it. Where the dopant splits degenerate states, an edge or valley is the mean of those that fold onto one k-point of the cell. Changes are from the same cell with no dopant, and an edge's own shift is against the mean potential at the cores of the host's atoms beyond the dopant's neighbours. A share on an atom is that of the weight within all the atoms' spheres. Carriers count as free where over half of their orbital (or 35%, if that gives a whole number of them) lies on the host's few states nearest the edge, or nearly all on its nearest dozen, and the edge itself holds some. Two filled orbitals that share one such state evenly count as one. The plane waves reach 330 eV, with the PAW files In_d_GW, P_GW and Sb_GW. The array folds host states near the conduction edge onto each other, and the dopant's self-consistent potential mixes them. The scattering potential is the root-mean-square matrix element between those that first become nearly level, about 0.88 eV from the edge and 0.93 Å⁻¹ apart, times the cell's volume. Where a second band is nearly level at the same wavevector, the mean includes the element with it too, which may be zero by symmetry. In the Born approximation the rate of scattering between them goes as its square. It isn't a mobility, and says nothing of scattering between other states. It's left out where the dopant mixes them strongly with further levels.", "known_error": "For 11 isovalent dopants in tetrahedral hosts and In₂O₃, HSE06's change of gap, with the lattice free, always had the measured sign, and a median error of 0.02 eV, or 18% (15 to 34% in the meta-GGAs). It missed our check on the differences between one host's dopants. In our tests on F in ZnO and Al in Si, a cutoff of 620 eV with finer grids moved the meta-GGAs' change of gap, Fermi level and mass by at most 1%. For Al in 54 atoms of Si, a finer k-mesh moved HSE06's by 3%, 1% and under 1%. The array's shape matters. For 147 dopants in two shapes of cell, scaled to one concentration, r²SCAN's change of gap differed by a median of 0.012 eV (28% of it), and for one in ten by over 0.04 eV, or more than its own size. ", "r²SCAN, a meta-GGA": {"k_mesh": "3×3×3, through Γ", "spin": "It was run without spin.", "outcome": "It gives no free carriers.", "gap_change_eV": -0.023, "conduction_edge": {"shift_eV": 0.017, "weight_kept_percent": 99, "on_the_dopant_percent": 0.4}, "valence_edge": {"shift_eV": 0.039, "weight_kept_percent": 95, "on_the_dopant_percent": 5.4}, "gap_between_the_cell's_filled_and_empty_bands_at_the_k_points_run_eV": 1.053, "conduction_band_at_the_level_that_one_electron_for_each_dopant_would_reach": {"slope_over_the_undoped_band's": 1.0, "at_each_pair_of_k_points": [1.0, 1.0, 1.01, 1.0], "with_only_the_seven_nearest_put_down_to_the_array": 1.0, "with_the_array's_own_slowing": 0.99, "weight_kept_percent": 98, "on_the_dopant_percent": 0.3, "on_the_replaced_atom_when_undoped_percent": 0.6}, "scattering_potential_for_electrons_eV_ang3": 48.0}, "TASK, a meta-GGA made for band gaps": {"k_mesh": "3×3×3, through Γ", "spin": "It was run without spin.", "outcome": "It gives no free carriers.", "gap_change_eV": -0.032, "conduction_edge": {"shift_eV": 0.013, "weight_kept_percent": 98, "on_the_dopant_percent": 0.4}, "valence_edge": {"shift_eV": 0.045, "weight_kept_percent": 95, "on_the_dopant_percent": 5.7}, "gap_between_the_cell's_filled_and_empty_bands_at_the_k_points_run_eV": 1.783, "conduction_band_at_the_level_that_one_electron_for_each_dopant_would_reach": {"slope_over_the_undoped_band's": 1.0, "at_each_pair_of_k_points": [1.0, 1.0, 1.01, 1.0], "with_only_the_seven_nearest_put_down_to_the_array": 1.0, "with_the_array's_own_slowing": 0.99, "weight_kept_percent": 98, "on_the_dopant_percent": 0.4, "on_the_replaced_atom_when_undoped_percent": 0.7}, "scattering_potential_for_electrons_eV_ang3": 52.0}, "LAK, a meta-GGA made for gaps and bonding": {"k_mesh": "3×3×3, through Γ", "spin": "It was run without spin.", "outcome": "It gives no free carriers.", "gap_change_eV": -0.034, "conduction_edge": {"shift_eV": 0.015, "weight_kept_percent": 98, "on_the_dopant_percent": 0.4}, "valence_edge": {"shift_eV": 0.05, "weight_kept_percent": 93, "on_the_dopant_percent": 6.9}, "gap_between_the_cell's_filled_and_empty_bands_at_the_k_points_run_eV": 1.564, "conduction_band_at_the_level_that_one_electron_for_each_dopant_would_reach": {"slope_over_the_undoped_band's": 1.0, "at_each_pair_of_k_points": [1.0, 1.0, 1.01, 1.0], "with_only_the_seven_nearest_put_down_to_the_array": 1.0, "with_the_array's_own_slowing": 0.99, "weight_kept_percent": 98, "on_the_dopant_percent": 0.3, "on_the_replaced_atom_when_undoped_percent": 0.6}, "scattering_potential_for_electrons_eV_ang3": 43.0}, "no_result": {"HSE06": "It wasn't run in this cell."}, "agreement": "The methods agree on the number of free carriers. At the undoped lattice the gap narrows in r²SCAN, TASK and LAK."}, "run_times": ["PBEsol relaxation of a doped cell in VASP, 6 runs (64 atoms): 192 to 490 s each on 8 vCPUs (AMD EPYC, Intel Xeon).", "r²SCAN relaxation of a doped cell in VASP (64 atoms): 496 s on 16 vCPUs (Intel Xeon).", "r²SCAN relaxation of a doped cell in VASP, 2 runs (64 to 128 atoms): 1,805 to 3,905 s each on 32 vCPUs (AMD EPYC, Intel Xeon).", "r²SCAN bands of the doped cell in VASP (128 atoms): 3,431 s on 32 vCPUs (Intel Xeon).", "r²SCAN bands of the undoped cell in VASP (128 atoms): 4,084 s on 32 vCPUs (AMD EPYC).", "TASK bands of the doped cell in VASP (128 atoms): 8,308 s on 32 vCPUs (AMD EPYC).", "TASK bands of the undoped cell in VASP (128 atoms): 3,160 s on 32 vCPUs (AMD EPYC).", "LAK bands of the doped cell in VASP (128 atoms): 4,278 s on 32 vCPUs (AMD EPYC).", "LAK bands of the undoped cell in VASP (128 atoms): 3,393 s on 32 vCPUs (AMD EPYC).", "r²SCAN stress of the doped cell in VASP (128 atoms): 2,283 s on 32 vCPUs (AMD EPYC).", "r²SCAN stress of the undoped cell in VASP (128 atoms): 2,832 s on 32 vCPUs (AMD EPYC)."]}